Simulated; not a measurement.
{"formula": "Ti6RhZn5", "space_group": "Immm", "property": "relaxed structure and formation energy", "method": {"name": "r²SCAN", "program": "dft", "known_error": "On alloys and other crystals with few anions or none in our tests, it missed measured formation enthalpies by 0.05 eV per atom and volumes by 1.5% on average. Its competing phases and elements may have used any of our builds. Put on one zero, their energies agreed within 0.13 meV per atom in nine of ten, but about one magnetic run in fifty ended in another state."}, "notes": ["A learned potential took the relaxation's first steps, and DFT finished it. No distortion of lower symmetry was looked for, except any that an order of spins or orbitals brings, so the crystal may be unstable against one.", "The hull is built from a list of measured and predicted phases of these elements, in the same method. Most of those were relaxed by a learned potential and then loosely by DFT, which in a few left the potential's cell as it was.", "In our tests the cohesive energies of 22 transition metals missed by 0.4 eV per atom on average, and a compound carries its elements' errors in proportion.", "The states at the Fermi level are averaged over about 0.1 eV.", "A label such as Ti1 counts that element's sites, in the structure's order.", "The formation energy is relative to ω-Ti (lower in r²SCAN than its usual form), fcc Rh and hcp Zn.", "Our list of phases has no other structure of this formula, so none was compared."], "caution": "Some of these results are doubtful; see the notes after them.", "values": {"formation_energy_eV_per_atom": -0.308, "energy_above_hull_meV_per_atom": 63, "cohesive_energy_eV_per_atom": 3.72, "band_gap_eV": 0.0, "states_at_fermi_level_per_eV_per_atom": 0.55, "unenhanced_sommerfeld_coefficient_mJ_per_K2_per_mol_of_atoms": 1.29, "density_g_per_cm3": 6.52, "volume_Å3_per_atom": 15.22, "magnetic_order": "antiferromagnetic", "kind_of_order_is_decided_in_this_method": true, "net_moment_μB_per_formula_unit": 0.0, "dimensions_of_bonding": 3, "is_polar": false, "nearest_neighbours_Å": {"Ti–Rh": 2.69, "Ti–Zn": 2.7}, "neighbours": {"Ti1": "2 Rh at 2.69 Å, 6 Zn (4 at 2.71 and 2 at 2.72 Å) and 6 Ti (4 at 3.10, 1 at 3.12 and 1 at 3.21 Å)", "Ti2": "7 Zn (4 at 2.70 and 3 at 2.71 Å), 1 Rh at 2.70 Å and 6 Ti at 3.10 to 3.18 Å", "Rh": "8 Ti (4 at 2.69 and 4 at 2.70 Å) and 6 Zn (4 at 3.11 and 2 at 3.16 Å)", "Zn1": "8 Ti at 2.71 Å, 4 Zn at 3.10 Å and 2 Rh at 3.16 Å", "Zn2": "8 Ti (6 at 2.70 and 2 at 2.71 Å), 4 Zn (2 at 3.09 and 2 at 3.16 Å) and 2 Rh at 3.11 Å", "Zn3": "8 Ti (2 at 2.70, 4 at 2.71 and 2 at 2.72 Å) and 6 Zn (2 at 3.09, 2 at 3.10 and 2 at 3.16 Å)"}, "lowest_mixture_of_other_formulas": [{"formula": "TiZn", "space_group": "P4/mmm", "share_of_atoms": 0.5, "formation_energy_eV_per_atom": -0.263, "structure_is_by_analogy": true}, {"formula": "Ti2Rh", "space_group": "I4/mmm", "share_of_atoms": 0.25, "formation_energy_eV_per_atom": -0.667, "structure_is_from": "the Materials Project"}, {"formula": "TiZn2", "space_group": "P6_3/mmc", "share_of_atoms": 0.25, "formation_energy_eV_per_atom": -0.29, "structure_is_from": "the Materials Project"}], "energy_above_that_mixture_meV_per_atom": 63}, "structure": {"cell": {"a": 4.379, "b": 6.329, "c": 13.184}, "sites": [["Ti", "4g", 0, 0.2466, 0], ["Ti", "8l", 0, 0.2514, 0.3335], ["Rh", "2b", 0, 0.5, 0.5], ["Zn", "2c", 0.5, 0.5, 0], ["Zn", "4i", 0, 0, 0.1676], ["Zn", "4j", 0.5, 0, 0.3334]], "relaxed_in": "r²SCAN", "before_relaxation": {"source": "a calculated one from the Alexandria database", "space_group": "Immm", "cell": {"a": 4.422, "b": 6.303, "c": 13.303}, "sites": [["Ti", "4g", 0, 0.2469, 0], ["Ti", "8l", 0, 0.2517, 0.3345], ["Rh", "2b", 0, 0.5, 0.5], ["Zn", "2c", 0.5, 0.5, 0], ["Zn", "4i", 0, 0, 0.1693], ["Zn", "4j", 0.5, 0, 0.3333]]}}, "notes_on_the_results": {"notes": ["Only some starts reach its moments, and DFT often gives such a metal moments that the real one lacks, so this one's may not be real."]}, "run_times": {"relaxation_and_ground_state": ["The learned potential PET-MAD, first guess at the structure, which DFT may not use (12 atoms): 17 s on 4 vCPUs (AMD EPYC).", "r²SCAN single point, 15 runs (12 atoms): from 12 s (200 k-points, light settings) to 50 s (200 k-points, spin-polarised, light settings) on 4 vCPUs (AMD EPYC), summing to 7.0 min.", "r²SCAN single point, 20 runs (spin-polarised): from 16 s (12 atoms, 200 k-points, light settings) to 66 s (24 atoms, 240 k-points) on 16 vCPUs (AMD EPYC), summing to 9.8 min.", "r²SCAN relaxation, 3 runs: from 9 s (12 atoms, 192 k-points, 5 steps) to 57 s (24 atoms, 96 k-points, spin-polarised, 5 steps) on 16 vCPUs (AMD EPYC), summing to 78 s.", "r²SCAN single point with band energies (24 atoms, 240 k-points, bands at 133 k-points, spin-polarised): 98 s on 16 vCPUs (AMD EPYC).", "Together these used 3.9 vCPU-hours."]}}